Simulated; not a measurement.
{"film": "amorphous InGaZnO₄", "defect": "one added H", "method": "Plane-wave PAW DFT in VASP 6.6.1, with the potentials In_d, Ga_d_GW, Zn, O and H, at 450 eV, in a periodic amorphous cell of about 72 metal atoms, made self-consistent at the one k-point (¼, ¼, ¼). Each run begins with a rough one in PBEsol, which in a charged cell gives a BRMIX warning, as it starts from neutral atoms. Every run is a single point at a structure that r²SCAN relaxed in our DFT code, in a cell that a learned potential had quenched. A defect's structure is a minimum from a search about one site. It needn't be the lowest there, nor its charge the stable one. The cell has one defect for about 100 O, and a uniform background cancels any charge. Its O are matched to the perfect film's by the least movement, which also names any vacant site, and a distance from the defect is from the nearest of that site and its H. r²SCAN and LAK are meta-GGAs, and HSE06 is a screened hybrid. A shift is a core electron's binding energy, as XPS sees it, less its element's mean in the perfect cell. An initial-state shift has no hole, and is that of the depth of r²SCAN's 1s level, for the metals too. A shift with the hole comes from the cost in total energy of taking an electron from one atom's O 1s, In 3d, Ga 2p or Zn 2p shell and out of the cell, while the valence electrons relax, without spin, and the atoms and the other core electrons are held. That cost less the 1s level's depth is set against its mean over eight O, or two atoms of that metal, drawn at random from the perfect cell, and the difference is added to the initial-state shift. A defect's cell is aligned with the perfect one on the levels of the half of the atoms that lie furthest from the defect. The atoms described are any hydroxyl's O, the nearest metal to any H on metal and, where electrons are trapped, the nearby metal or pair of metals whose spheres gain most s electrons in r²SCAN. Beside an H, those must also match the metals that hold the electrons in our DFT code. If that leaves no O or no metal, the most changed one is added, which is that within 4 Å whose 1s level the defect moves most, up or down. In, Ga and Zn count as bonded to O within 2.65, 2.35 and 2.5 Å, and to H within 2.45, 2.2 and 2.25, and H to O within 1.3.", "film's_making": "The film is modelled by 8 cubic, periodic and stoichiometric cells of 168 atoms, with no surface and no hydrogen of their own. A learned potential cooled each from a melt, at 10 K/ps from 1,900 to 700 K, at no pressure. r²SCAN relaxed the cells to zero pressure, though a cube keeps a shear stress of about 1 GPa, and aged them: it put a vacancy (neutral, and +2) or a proton at each O, or a hydride beside each metal atom, relaxed, undid that and relaxed again, and kept any form that was over 0.04 eV lower with no O–O or metal–metal bond. A wider search can still find lower ones. A sputtered or ALD film isn't made so, and its structure may differ.", "known_errors": "An initial-state shift can have the wrong sign beside a defect: in our first 450 or so defects, r²SCAN's hole added 0.4 to 1.0 eV at a hydroxyl, and took 0.3 to 1.0 eV from a metal with trapped electrons, 0.2 ± 0.1 from a hydride's metal and 0.1 ± 0.2 from an O beside a vacancy. Beside a charged defect that was alone, with no free carriers, the shifts would be roughly 0.2 eV higher for each positive charge and lower for each negative one, which can be 100% of them, and that isn't added. The few drawn atoms leave the zero of the shifts with a hole unsure by about 0.04 eV, or 8% of a shift of 0.5 eV. In five defects' cells, a cutoff of 600 eV or four k-points moved r²SCAN's shifts by at most 0.01 eV, or 2% of their mean size. Between gases, such shifts were within about 5% of those of PySCF with all electrons, though each metal had only two or three gases. No larger cell was tried, and no second code has repeated a film.", "lab_check": "Against hydroxyls' measured O 1s shifts in eight crystalline hydroxides and oxyhydroxides, r²SCAN's were 14% (0.16 eV) off on average, mostly too small, which passes our bar of 25%. LAK's and HSE06's were 12% off. In amorphous InGaZnO₄, ZnGa₂O₄ and ZnAl₂O₄, seven separations of O 1s from a metal's line, less the same in that metal's own oxide, were 92% (0.23 eV) off in r²SCAN, which misses that bar, though the sources themselves scatter by 0.1 to 0.3 eV. The shifts of metal–metal bonds in GaSe and InSe had the right sign and were 33% too small, but are too few for a test. No shift at a vacancy or a hydride was checked.", "series": "XPS shifts: added H atoms in amorphous InGaZnO₄", "cell": {"name": "cell 8, site 155", "atoms_with_no_defect": "In24 Ga24 Zn24 O96", "side_Å": 12.92, "film's_density_g/cm³": 5.84}, "charge": "+1", "hydrogen_is": "a hydroxyl", "atoms_within_4_Å_of_the_defect_or_described_below,_by_their_numbers_in_this_cell,_xyz_in_Å": "H 168: 0.00 0.00 0.00; O 154: 0.25 -0.66 -0.71; O 112: -0.98 1.08 0.81; In 23: -0.85 0.26 -2.23; O 90: 0.10 -1.27 2.24; In 15: -0.11 -2.62 0.39; Zn 52: 2.20 -1.21 -1.22; Ga 41: 0.10 2.51 1.24; In 10: -1.83 -0.30 2.20; O 113: 1.76 1.87 1.71; O 91: -2.19 -2.03 0.78; In 3: 1.62 0.08 2.77; O 103: 2.03 -2.55 0.12; O 106: 0.82 1.36 -2.86; O 155: -2.35 1.56 -1.73; Zn 65: -2.83 1.95 0.31; O 89: -0.08 3.61 -0.23; Zn 68: 0.97 3.07 -1.77; O 161: -3.02 -1.18 -2.08; O 153: -1.14 -3.49 -1.33", "atoms": [{"line": "O 1s of atom 154", "is": "a hydroxyl's O", "neighbours_(and_how_many_O_each_metal_has)": "In at 2.09 Å (5 O), Zn at 2.09 Å (4 O), In at 2.27 Å (6 O); H at 1.001 Å", "from_the_defect_Å": 1.0, "in_the_perfect_film": "Zn at 1.92 Å (4 O), In at 2.00 Å (4 O), In at 2.07 Å (6 O)", "moved_from_there_Å": 0.33, "initial-state_shift_in_r²SCAN_eV": 0.99, "of_which_the_change_from_the_perfect_film_eV": 1.6, "shift_with_the_hole_eV": {"r²SCAN": 1.44, "LAK": 1.54, "HSE06": 1.45}}, {"line": "Zn 2p of atom 52", "is": "the most changed metal within 4 Å", "neighbours": "O at 1.91, 1.98, 1.98 and 2.09 Å; nearest metal Zn at 2.98 Å", "from_the_defect_Å": 2.79, "in_the_perfect_film": "O at 1.92, 1.96, 1.98 and 2.00 Å; nearest metal Zn at 2.96 Å", "moved_from_there_Å": 0.1, "initial-state_shift_in_r²SCAN_eV": 0.09, "of_which_the_change_from_the_perfect_film_eV": 0.51, "shift_with_the_hole_eV": {"r²SCAN": 0.17, "LAK": 0.16, "HSE06": 0.21}}], "other_atoms_within_4_Å": {"columns": "the atom (and its neighbours), its distance from the defect in Å, its initial-state shift in r²SCAN, and the change in that from the perfect film, in eV", "rows": ["O 112 (InGaZn) 1.66 0.18 0.14", "In 23 (5 O, was 4 O) 2.40 0.26 0.34", "O 90 (In4) 2.58 0.31 0.02", "In 15 (6 O) 2.65 -0.43 0.13", "Ga 41 (4 O) 2.81 0.12 0.03", "In 10 (6 O) 2.88 0.29 -0.01", "O 113 (InGaZn) 3.09 0.37 -0.02", "O 91 (In4) 3.09 -0.26 0.10", "In 3 (5 O) 3.21 0.38 -0.04", "O 103 (InZn2, was InZn3) 3.26 -0.58 -0.09", "O 106 (InGaZn) 3.27 -0.17 0.22", "O 155 (In3Zn) 3.31 -0.03 0.14", "Zn 65 (5 O) 3.45 0.05 0.04", "O 89 (GaZn3) 3.62 0.51 0.08", "Zn 68 (4 O) 3.67 -0.37 0.14", "O 161 (In3Ga, was In2Ga) 3.85 -0.03 0.14", "O 153 (In2Zn2) 3.91 0.05 0.16"]}, "initial-state_shifts_in_r²SCAN_of_the_cell's_95_O_other_than_a_hydroxyl's": {"mean_change_from_the_perfect_film_of_the_10_within_4_Å_eV": 0.09, "greatest_eV": {"here": 1.01, "at_the_same_sites_in_the_perfect_film": 0.99}, "number_over_+0.8_eV": {"here": 1, "at_the_same_sites_in_the_perfect_film": 1}}, "rough_addition_to_the_shifts_beside_the_defect_if_it_were_alone,_with_no_background_or_free_carriers,_as_a_point_charge_in_the_film's_calculated_static_permittivity_eV": 0.2, "mean_seconds_for_one_hole_on_16_vCPUs,_with_the_last_two_starting_from_r²SCAN's_orbitals": {"the start in PBEsol": 252, "r²SCAN": 402, "LAK": 496, "HSE06": 2658}, "run_times": ["r²SCAN ground state, with core levels and field gradients, in VASP, 2 runs (168 to 169 atoms): 467 to 492 s each on 16 vCPUs (AMD EPYC, Intel Xeon).", "single points with a core hole in r²SCAN, then LAK, then HSE06, in VASP, 2 runs (169 atoms): 2,718 to 4,900 s each on 16 vCPUs (AMD EPYC, Intel Xeon).", "LAK ground state, with core levels and field gradients, in VASP (169 atoms): 894 s on 16 vCPUs (AMD EPYC).", "HSE06 ground state, with core levels and field gradients, in VASP (169 atoms): 2,730 s on 16 vCPUs (Intel Xeon)."]}